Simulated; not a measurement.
{"material": "CrGe on ZnO(0001)", "family": "contacts to zinc oxide and gallium oxide", "design": {"semiconductor": "ZnO", "face": "(0001)", "contact": "CrGe"}, "method": "Our DFT code. The contact is strained by up to 7% to fit the semiconductor's face, in up to eight orientations. For each, the learned potential PET-MAD searches where the two crystals end and how their outer atoms lie. Cells are ranked by its interface energy plus its energy for straining 1 nm of the contact. The lowest four, of those within 0.4 J/m² of the lowest, are relaxed in r²SCAN with PAW at 480 eV. Each alternates semiconductor and contact, with no vacuum and two interfaces, which are searched separately. Unless the face is polar, its barrier is the mean of the two. The electrostatic potential in the semiconductor's middle places the bulk's HSE06 band edges against r²SCAN's Fermi level, and the result is the mean over the cells. A cell's k-mesh is shifted to leave out the zone's centre and its other high-symmetry points, so that r²SCAN's narrow gap holds the Fermi level back less. VASP supplied the edges' small steps from the k-mesh to the true extrema, and the valence edge's rise by spin–orbit coupling.", "check_against_measurements": {"summary": "This method failed its comparison with measurements on such contacts. Against published electron barriers of 28 contacts on ZnO and β-Ga₂O₃, it was 0.57 eV off (root mean square), and 0.28 eV too low on average. The difference between two contacts was 0.75 eV off, which is worse than the 0.25 eV of predicting none, as it makes barriers vary with the metal far more than measured ones do. Compounds and interface energies are unchecked. That comparison came before the search was made to favour stoichiometric faces, and a rerun of most of its cases was still worse than predicting none. The calculated gaps of ZnO and β-Ga₂O₃ are only 2.50 and 4.19 eV, against a measured 3.35 (as quoted in Allen's thesis, University of Canterbury, 2008) and 4.88 (as quoted by Mock et al., Physical Review B 96, 245205, 2017), so hole barriers are probably too low. So these values are this method's, and aren't known to be a real contact's.", "properties": {}}, "no_result": "1 of its 1 cells gave no result, as their electrons didn't reach self-consistency, their distances or energies were impossible, or their runs were lost.", "run_times": ["structure search with the learned potential PET-MAD (107 atoms): 475 s on 16 vCPUs (AMD EPYC).", "r²SCAN relaxation in our DFT code (107 atoms): 5,290 s on 16 vCPUs (Intel Xeon).", "a step, with no result: 30,278 s on 16 vCPUs (Intel Xeon)."]}